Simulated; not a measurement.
{"reaction": "Cu(hfac)(vtms) + H2 → CuH(vtms) + Hhfac", "what": "Exchange of hfac in (hexafluoroacetylacetonato)(vinyltrimethylsilane)copper with H2, in the gas", "ligands": {"hfac": "hexafluoroacetylacetonato", "vtms": "vinyltrimethylsilane"}, "about": "Each species is calculated as one uncharged molecule in vacuum, in its lowest form found, whatever its form in a real solid, liquid or vapour. Molecules are chosen to fill series, and some have never been made.", "series": ["Exchange of hfac in Cu(hfac)(vtms) with a co-reactant, in the gas"], "method": {"program": "The DFT code, in Gaussian basis sets, with all electrons and scalar relativity (X2C).", "structures": "Shapes, conformers and spins were searched with the learned potential OrbMol-v2. The lowest few of each spin were then relaxed in PBE0-D3(BJ), which also gave the harmonic vibrations. That used x2c-TZVPPall on C and H, and the energies' basis on other atoms.", "energies": "Single points on those structures, each with a search for lower electronic states, in x2c-TZVPPall (quadruple zeta from K on) with added diffuse functions, and with no counterpoise correction. Open shells are unrestricted, and so is a singlet where that lowers it. Each species has the spin that is lowest in ωB97M-V, which is the main method. ωB97M(2) is a double hybrid.", "CCSD(T)": "On restricted Hartree–Fock orbitals, in x2c-TZVPPall, plus MP2's change on going to x2c-QZVPPall with added diffuse functions. Hf to Hg instead have cc-pwCVTZ-PP and cc-pwCVQZ-PP, with core potentials. The valence is correlated, with any shells just under it, and the rest is frozen. It isn't extrapolated to a complete basis.", "thermal_terms": "An ideal gas at 1 bar, of rigid rotors with PBE0-D3(BJ)'s unscaled harmonic vibrations. The entropy of modes under about 100 cm⁻¹ is damped by Grimme's formula. Only one conformer counts, so entropies and free energies of floppy molecules are rough. All the methods share these terms, and the spin–orbit shift.", "charges_and_bond_orders": "Intrinsic charges and spin populations come from the DFT code's own form of intrinsic atomic orbitals, and bond orders are Wiberg–Mayer indices in similar orbitals.", "spin_orbit_coupling": "Only degenerate radicals' first-order lowering is counted, from their PBE0 orbitals, or for a free atom from the DFT code's built-in PBE atom."}, "check_against_measurements": "This reaction counts as unchecked, as the check had too few cases like it. On 30 measured exchange enthalpies (nearly all the mean, per ligand, of replacing all of a centre's halides, methyls or hydrides with HF or water), ωB97M-V is off by a mean of 5 kJ/mol (11%), and passes the marks that were set beforehand.", "check_of_the_search": "Of 139 random reactions that were searched again, with 2.5 times the effort and other random starts, 0 of 263 species and 2 of 32 saddles came out over 4 kJ/mol lower. The largest fall in a barrier was 41 kJ/mol (13%). The reaction enthalpies moved by a mean of 0.1 kJ/mol (0.04%). That leaves out 1 whose repeat hadn't ended.", "products_less_reactants": {"enthalpy_at_298_K_kJ_per_mol": {"ωB97M-V": 163.7, "PBE0-D3(BJ)": 163.0, "r²SCAN-D4": 184.0, "ωB97M(2)": 176.5, "CCSD(T)": 182.2}, "agreement": "The 5 values agree on its sign. They span 21 kJ/mol, or 13% of ωB97M-V's.", "its_parts_kJ_per_mol": {"ωB97M-V electronic energy": 155.0, "spin–orbit shift": 0.0, "PBE0-D3(BJ) zero-point energy": 15.5, "heating to 298 K": -6.8}, "PBE0-D3(BJ)_entropy_at_298_K_J_per_mol_K": 83, "ωB97M-V_Gibbs_energy_at_1_bar_kJ_per_mol": {"298 K": 139, "500 K": 120, "700 K": 102}, "D3(BJ)_dispersion's_part_of_PBE0's_value_kJ_per_mol": 12.6}, "barrier": {"path": "One step, in the reactant's spin, in which one molecule of the co-reactant binds to the centre, and passes a hydrogen to the leaving ligand's donor atom. No other mechanism was searched, and one may be faster. Oxidative addition followed by reductive elimination, a common path on a centre with d electrons to spare, wasn't searched.", "search": "It's the lowest found in 32 tries with the learned potential OrbMol-v2, refined in ωB97M-V. Only the potential's own saddle, which lies close by, was followed downhill to both sides.", "check_against_measurements": "This kind of step is unchecked, as the check had no such case. A check on 9 measured activation energies (of β-hydride elimination from alkyls of B, Al and Ga, and of the decay of SiH4, Si2H6 and GeH4) missed its marks, as only 5 gave a saddle in PBE0. With ωB97M-V added for such saddles, 9 of the same cases give one, and ωB97M-V is off by a mean of 10 kJ/mol (6.3%), and most on Si2H6, whose saddle lies under its products. Its changes between like molecules are 83% off, and too few are clear for a verdict.", "notes": ["PBE0-D3(BJ) gave no saddle here that could be followed down to both sides, so for this barrier the structures and vibrations of the saddle and the reactants are ωB97M-V's.", "In enthalpy the saddle lies below the separate products, so parting those takes more than this barrier."], "from_the_separate_reactants_to_the_saddle_without_tunnelling": {"enthalpy_at_298_K_kJ_per_mol": {"ωB97M-V": 119.7, "PBE0-D3(BJ)": 106.6, "r²SCAN-D4": 111.8, "ωB97M(2)": 125.2}, "agreement": "The 4 values agree on its sign. They span 19 kJ/mol, or 16% of ωB97M-V's.", "its_parts_kJ_per_mol": {"ωB97M-V electronic energy": 118.2, "spin–orbit shift": 0.0, "ωB97M-V zero-point energy": 8.3, "heating to 298 K": -6.8}, "ωB97M-V_entropy_at_298_K_J_per_mol_K": -112, "ωB97M-V_Gibbs_energy_at_1_bar_kJ_per_mol": {"298 K": 153, "500 K": 177, "700 K": 202}, "D3(BJ)_dispersion's_part_of_PBE0's_value_kJ_per_mol": -6.7}, "saddle_in_ωB97M-V_with_PBE0's_charges_and_orders": {"imaginary_wavenumber_cm⁻¹": 570, "breaking": [{"bond": "H–H", "length_Å": 1.161, "order": 0.35}, {"bond": "Cu–O", "length_Å": 3.001, "order": 0.04}], "forming": [{"bond": "O–H", "length_Å": 1.125, "order": 0.47}, {"bond": "Cu–H", "length_Å": 1.577, "order": 0.3}], "moving_hydrogen's_intrinsic_charge_e": 0.27, "centre's_intrinsic_charge_e": 0.8, "atoms_Å": "Cu 0.000 0.000 0.000; F -4.623 3.248 -0.452; C -4.378 2.229 -1.279; F -4.787 2.586 -2.501; F -5.119 1.185 -0.889; C -2.889 1.845 -1.231; O -2.548 1.584 -0.030; C -2.193 1.843 -2.413; C -0.879 1.361 -2.627; C -0.286 1.565 -4.044; F 0.954 2.049 -3.957; F -0.229 0.386 -4.680; F -1.004 2.402 -4.801; O -0.131 0.739 -1.875; H -2.714 2.220 -3.276; C 0.820 -1.550 1.030; C 0.709 -1.885 -0.300; Si -0.696 -2.951 -0.969; C -1.948 -3.194 0.398; C -1.522 -2.136 -2.435; C 0.046 -4.585 -1.492; H 0.073 -1.855 1.754; H 1.743 -1.169 1.452; H 1.588 -1.732 -0.924; H -1.525 -3.726 1.251; H -2.791 -3.780 0.029; H -2.343 -2.240 0.754; H -0.797 -1.832 -3.191; H -2.087 -1.252 -2.134; H -2.222 -2.832 -2.901; H 0.539 -5.080 -0.655; H -0.725 -5.256 -1.875; H 0.786 -4.445 -2.282; H -0.510 1.204 0.881; H -1.491 1.355 0.279"}}, "rates": {"method": "Transition-state theory for this one path, with no tunnelling or recrossing, for a free precursor molecule in 100 Pa of the co-reactant. It's capped where the step or its reverse would outrun the collisions of hard spheres 5 Å across. Oxidative addition followed by reductive elimination, a common path on a centre with d electrons to spare, wasn't searched. It's the forward rate alone, in the high-pressure limit, so a small molecule at a reactor's pressure can be far slower, and a surface far faster. The rates aren't checked against measurements, and an error of 10 kJ/mol changes one 8-fold at 300 °C. The methods share their entropies, whose error can be tenfold too, and isn't in the spread.", "200 °C": {"log10_of_the_rate_per_s": {"ωB97M-V": -9.2, "PBE0-D3(BJ)": -7.8, "r²SCAN-D4": -9.2, "ωB97M(2)": -9.8}, "spread_across_methods_in_powers_of_ten": 2.1, "in_ωB97M-V": {"set_by": "the saddle", "ΔH_kJ_per_mol": 117, "log10_of_the_prefactor_of_exp(−ΔH/RT)_per_s": 3.7}}, "300 °C": {"log10_of_the_rate_per_s": {"ωB97M-V": -6.9, "PBE0-D3(BJ)": -5.7, "r²SCAN-D4": -6.2, "ωB97M(2)": -7.4}, "spread_across_methods_in_powers_of_ten": 1.7, "in_ωB97M-V": {"set_by": "the saddle", "ΔH_kJ_per_mol": 116, "log10_of_the_prefactor_of_exp(−ΔH/RT)_per_s": 3.7}}, "400 °C": {"log10_of_the_rate_per_s": {"ωB97M-V": -5.3, "PBE0-D3(BJ)": -4.3, "r²SCAN-D4": -4.7, "ωB97M(2)": -5.7}, "spread_across_methods_in_powers_of_ten": 1.4, "in_ωB97M-V": {"set_by": "the saddle", "ΔH_kJ_per_mol": 116, "log10_of_the_prefactor_of_exp(−ΔH/RT)_per_s": 3.7}}}, "species": [{"species": "Cu(hfac)(vtms)", "name": "(hexafluoroacetylacetonato)(vinyltrimethylsilane)copper", "formula": "C10H13CuF6O2Si", "spin": "singlet", "starts_relaxed": {"by the learned potential": 48, "by DFT, until clearly higher": 3}, "in_PBE0-D3(BJ)": {"bonds_to_the_centre": [{"ligand": "hfac", "count": 1, "binds": "by 2 of its 2 possible donor atoms", "distances_Å": {"Cu–O": [1.941, 1.942]}, "sum_of_those_bonds'_orders": 0.42, "ligand's_intrinsic_charge_e": -0.75}, {"ligand": "vtms", "count": 1, "binds": "by 2 of its 2 possible donor atoms", "distances_Å": {"Cu–C": [1.976, 1.983]}, "sum_of_those_bonds'_orders": 0.77, "ligand's_intrinsic_charge_e": -0.16}], "angles_degrees": {"O–Cu–O": [95], "O–Cu–vtms": [132, 133]}, "centre's_charge_e": {"intrinsic": 0.91, "Bader": 0.77}, "dipole_moment_D": 3.47, "highest_filled_level_eV": -7.38, "orbital_gap_eV": 4.94, "zero_point_energy_kJ_per_mol": 584.6, "entropy_at_298_K_J_per_mol_K": 683, "strongest_harmonic_infrared_bands_[cm⁻¹,km/mol]": [[1194, 481], [1236, 514], [1281, 469], [1548, 248], [1704, 466]], "atoms_Å": "Cu 0.000 0.000 0.000; F -3.496 2.196 2.062; C -3.398 2.375 0.744; F -3.706 3.646 0.481; F -4.311 1.604 0.154; C -1.988 1.988 0.263; O -1.698 0.796 0.500; C -1.212 2.963 -0.362; C 0.075 2.701 -0.823; C 0.856 3.840 -1.501; F 1.967 4.107 -0.811; F 1.216 3.476 -2.733; F 0.154 4.969 -1.597; O 0.722 1.632 -0.766; H -1.621 3.950 -0.492; C 0.064 -1.924 0.444; C 1.251 -1.530 -0.154; Si 1.674 -1.745 -1.978; C 2.953 -0.466 -2.437; C 2.355 -3.474 -2.213; C 0.116 -1.529 -2.995; H -0.734 -2.382 -0.133; H -0.020 -2.045 1.521; H 2.081 -1.306 0.518; H 2.571 0.542 -2.269; H 3.232 -0.557 -3.489; H 3.861 -0.588 -1.842; H 1.614 -4.229 -1.940; H 3.242 -3.636 -1.595; H 2.639 -3.640 -3.255; H -0.263 -0.506 -2.929; H 0.323 -1.735 -4.048; H -0.678 -2.208 -2.679"}}, {"species": "H2", "name": "hydrogen", "formula": "H2", "smiles": "[H][H]", "spin": "singlet"}, {"species": "CuH(vtms)", "name": "hydrido(vinyltrimethylsilane)copper", "formula": "C5H13CuSi", "spin": "singlet", "starts_relaxed": {"by the learned potential": 48, "by DFT, until clearly higher": 1}, "in_PBE0-D3(BJ)": {"bonds_to_the_centre": [{"ligand": "H", "count": 1, "distances_Å": {"Cu–H": 1.513}, "bond_order": 0.72, "relaxed_force_constant_N_per_m": 204, "ligand's_intrinsic_charge_e": -0.44}, {"ligand": "vtms", "count": 1, "binds": "by 2 of its 2 possible donor atoms", "distances_Å": {"Cu–C": [2.064, 2.071]}, "sum_of_those_bonds'_orders": 0.52, "ligand's_intrinsic_charge_e": -0.05}], "angles_degrees": {"H–Cu–vtms": [178]}, "centre's_charge_e": {"intrinsic": 0.49, "Bader": 0.36}, "dipole_moment_D": 4.21, "highest_filled_level_eV": -6.36, "orbital_gap_eV": 4.72, "zero_point_energy_kJ_per_mol": 421.5, "entropy_at_298_K_J_per_mol_K": 450, "strongest_harmonic_infrared_bands_[cm⁻¹,km/mol]": [[448, 71], [859, 144], [869, 172], [1275, 83], [1881, 106]], "atoms_Å": "Cu 0.000 0.000 0.000; H 1.048 0.947 0.541; C -1.665 -0.743 -0.983; C -0.950 -1.775 -0.452; Si 0.380 -2.769 -1.350; C 0.854 -1.871 -2.919; C -0.357 -4.446 -1.743; C 1.848 -2.962 -0.211; H -2.536 -0.327 -0.486; H -1.493 -0.399 -2.000; H -1.279 -2.148 0.520; H 0.001 -1.748 -3.589; H 1.265 -0.883 -2.701; H 1.617 -2.437 -3.458; H 0.379 -5.078 -2.247; H -1.226 -4.352 -2.398; H -0.673 -4.962 -0.834; H 1.561 -3.454 0.721; H 2.283 -1.992 0.042; H 2.623 -3.569 -0.685"}}, {"species": "Hhfac", "name": "hexafluoroacetylacetone (enol)", "formula": "C5H2F6O2", "smiles": "O=C(/C=C(\\O)C(F)(F)F)C(F)(F)F", "spin": "singlet"}], "run_times": ["search over shapes, conformers and spins, with the learned potential OrbMol-v2, 4 runs (2 to 33 atoms): 10 to 285 s each on 4 vCPUs (AMD EPYC, Intel Xeon).", "PBE0-D3(BJ) relaxations and vibrations, in the DFT code (33 atoms): 640 s on 16 vCPUs (AMD EPYC).", "single points in four functionals, with PBE0's charges and bond orders, in the DFT code, 3 runs (33 to 35 atoms): 204 to 257 s each on 16 vCPUs (AMD EPYC).", "PBE0-D3(BJ) relaxations and vibrations, in the DFT code (2 atoms): 3 s on 4 vCPUs (AMD EPYC).", "single points in four functionals, with PBE0's charges and bond orders, in the DFT code, 2 runs (2 atoms): 7 to 10 s each on 4 vCPUs (AMD EPYC).", "PBE0-D3(BJ) relaxations and vibrations, in the DFT code, 2 runs (15 to 20 atoms): 81 to 94 s each on 8 vCPUs (AMD EPYC).", "single points in four functionals, with PBE0's charges and bond orders, in the DFT code, 2 runs (15 to 20 atoms): 58 to 80 s each on 8 vCPUs (AMD EPYC).", "CCSD(T) in a triple-zeta basis, and MP2 in a quadruple-zeta one, in the DFT code (33 atoms): 188 s on one H200.", "CCSD(T) in a triple-zeta basis, and MP2 in a quadruple-zeta one, in the DFT code (2 atoms): 3 s on 4 vCPUs (AMD EPYC).", "CCSD(T) in a triple-zeta basis, and MP2 in a quadruple-zeta one, in the DFT code, 2 runs (15 to 20 atoms): 399 to 618 s each on 16 vCPUs (AMD EPYC).", "search for the saddle point, with the learned potential OrbMol-v2 (35 atoms): 1,166 s on 4 vCPUs (AMD EPYC).", "PBE0-D3(BJ) saddle search and vibrations, in the DFT code (35 atoms): 1,707 s on 16 vCPUs (AMD EPYC).", "ωB97M-V saddle search, relaxations and vibrations, in the DFT code (35 atoms): 509 s on 32 vCPUs (AMD EPYC)."]}